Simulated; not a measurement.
{"formula": "SrAs2S4", "space_group": "P1", "property": "lattice thermal conductivity", "of": {"temperature_K": 300}, "method": {"name": "the phonons' Boltzmann equation by relaxation times, with three-phonon and isotope scattering, and wave-like tunnelling between branches, on forces from r²SCAN+rVV10", "program": "The DFT code and phono3py 4.13, with our own scripts for the force constants", "known_error": "In our tests near 300 K, some in PBEsol, crystals that were too anharmonic for this method or had imaginary modes came out at 0.3 to 4 times the measured value."}, "notes": ["The crystal is taken as perfectly ordered, and any mixing of its elements on one kind of site, as in a solid solution, would usually lower the conductivity, and greatly if their masses differ widely.", "An element's sites are numbered in the order in which the structure lists them.", "Wavevectors q are in the reciprocal axes of the conventional cell.", "The remaining notes are on the crystal's structure and ground state.", "The gap in r²SCAN+rVV10 is typically 20 to 30% too narrow, by our tests."], "caution": "Some of these results are doubtful; see the notes after them.", "values": {"conductivity_W_per_m_K": null}, "structure": {"cell": {"a": 5.603, "b": 5.899, "c": 5.853, "alpha": 102.33, "beta": 92.82, "gamma": 108.13}, "sites": [["Sr", "1a", 0, 0, 0], ["As", "1a", 0.427, 0.8436, 0.4466], ["As", "1a", 0.7703, 0.42, 0.2959], ["S", "1a", 0.0127, 0.8449, 0.4764], ["S", "1a", 0.3704, 0.435, 0.3946], ["S", "1a", 0.4677, 0.8957, 0.0878], ["S", "1a", 0.8062, 0.4319, 0.9321]], "relaxed_in": "r²SCAN+rVV10", "starting_structure": "a calculated one from the Materials Project"}, "ground_state": {"method": "r²SCAN+rVV10", "program": "dft", "energy_above_hull_meV_per_atom": 63, "magnetic_order": "none"}, "notes_on_the_results": {"notes": ["The conductivity isn't settled, since the fitted force constants give imaginary phonons, among them a long sound wave of 3i cm⁻¹ at q = (1/12, −1/12, 0) (in the Brillouin zone of P1), moving the atoms mostly along c, with 40% of its kinetic energy on As (20% on As1 and 20% on As2), 36% on S and 24% on Sr, which may be the fit's error or a real instability.", "With the imaginary modes simply left out, phono3py gives 1.4 W/(m K) at 300 K, as a mean over directions, with principal values from 0.87 to 2.0. That is by relaxation times and tunnelling, and without four-phonon scattering. It may be far off, and counts as no value. In our test in DFT, five real crystals with modes of up to 110i cm⁻¹ came out at 0.3 to 1.9 times their measured conductivities.", "A separate calculation of its harmonic spectrum, by frozen waves, found no imaginary mode at its own wavevectors.", "The remaining notes are on the crystal's structure and ground state.", "The crystal's relaxation moved far from the starting structure."]}, "run_times": {"this_property": ["Drawing of randomly displaced supercells: 1 s on 4 vCPUs (AMD EPYC).", "r²SCAN+rVV10 single point, 194 runs: from 6 s (21 atoms, 18 k-points) to 14 s (35 atoms, 12 k-points) on 16 vCPUs (AMD EPYC), summing to 29 min.", "r²SCAN+rVV10 single point, 106 runs: from 10 s (21 atoms, 9 k-points) to 24 s (28 atoms, 9 k-points) on 4 vCPUs (AMD EPYC), summing to 28 min.", "r²SCAN DFPT permittivity and Born charges with their ground state (7 atoms, 96 k-points, further k-points of its own for the field's response): 31 s on 16 vCPUs (AMD EPYC).", "phono3py, harmonic phonons, after a fit of force constants to given forces (7 atoms, 1,573 q-points): 4.4 min on 16 vCPUs (AMD EPYC).", "phono3py, phonon Boltzmann transport by relaxation times with three-phonon scattering, after a fit of force constants to given forces (7 atoms, 1,573 q-points): 12 min on 16 vCPUs (AMD EPYC).", "Together these used 14 vCPU-hours."]}}